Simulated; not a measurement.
{"step": "CoH(PF3)* → Co(PF3)* + H*", "face": "CoAl(110)", "about": "Part of a network of reactions for the thermal atomic layer deposition of CoAl on itself. The slab was cut from the crystal at rev-vdW-DF2's lattice (a = 2.839 Å), and is 6.2 Å thick, with its lowest 50% of atoms held and Al and Co outermost. It's the face that NiAl and RhAl have lowest in rev-vdW-DF2, and its surface energy is 5% above that of CoAl's own lowest, (210), at the middle of the film's range of chemical potentials. In rev-vdW-DF2's tests of this slab with Cl, CO and an adatom, a finer k-mesh than the energies' moved an energy of adsorption by up to 0.02 eV (0.8%), a wider cell (where the site was the same) by 0.006 eV (0.3%), and more held layers by 0.04 eV (1.9%), where the percentages are of those energies' mean size. The clean slab has no moment in rev-vdW-DF2, but r²SCAN+rVV10 has a magnetic state that is 41 meV an atom lower, which isn't used.", "method": "Plane-wave PAW DFT in our DFT code. rev-vdW-DF2 made the structures and vibrations, from starts that learned potentials proposed, and r²SCAN+rVV10, optB88-vdW and RPBE are single points on those structures. optB88-vdW is close kin to rev-vdW-DF2, so their agreement shows little, and RPBE has no dispersion, so it binds large fragments too weakly. A star marks what is adsorbed. Each fragment is alone in its cell on a clean face, where a film that grows is crowded and rough. Energies are electronic, with no zero-point energy unless they say so. The slab is Al32Co32, with its lowest 32 atoms held, in a cell of 0.91 nm² by 25 Å, with a dipole correction. Its k-mesh is 2×2 shifted for structures and 3×3 shifted for energies, which are extrapolated from a Gaussian smearing of 0.2 eV. Each energy had a search for lower electronic states. rev-vdW-DF2's also tested for a magnet, and the other methods have spin only where it found one. Wavenumbers are with the slab held still, so by the reduced mass the stretch of a bond to one of its atoms is too low, by up to about half where that atom is much the lighter. Reactants and products are each at their lowest found, and apart, from runs that aren't among those timed here. Atoms count as bonded within 1.22 times the sum of their covalent radii plus 0.1 Å, and hollows of different stacking aren't told apart.", "search": "The learned potential PET-MAD began 18 scans and 40 guesses with the bonds half made, and refined the lowest, which it also tried at 24 other places. Another learned potential climbed from 32 copies of the lowest tops. DFT tried 3 of the lowest paths, and a lower one may exist. Moves between sites and conformers are taken to be faster than the step. One calculator jumped between all these structures, which is the likely cause of any warning on its trajectory's energy.", "known_errors": ["Against 15 barriers of small molecules on Ru, Rh, Ir and NiAl, derived from measurements (three are those of functionals that match molecular beams, one of them RPBE), the mean absolute error was 0.41 eV (46% of the mean size) in rev-vdW-DF2, 0.50 (55%) in r²SCAN+rVV10, 0.35 (39%) in optB88-vdW and 0.16 (18%) in RPBE. On average rev-vdW-DF2 put the 7 from the gas 0.56 eV (77%) too low, the 5 splittings on the surface 0.29 eV (31%) too low and the 3 recombinations 0.28 eV (22%) too high. In rev-vdW-DF2, 29 differences between them of over 0.2 eV (0.87 on average) were 58% off, and 86% had the right sign. So rev-vdW-DF2 missed our pass mark (0.2 eV and 25%, with differences under 50% off and 85% right in sign). RPBE met it. Trends between faces are barely tested. No measured case had a halogen, a precursor or a large ligand, or was on Mo or a silicide.", "In all 26 whole reactions that were checked against tabulated enthalpies (of metal halides, carbonyls and RuO₄), all four methods put the way from the gaseous precursor to the film too far uphill, by a mean 1.6 to 1.9 eV a molecule (47% to 57% of the mean size). Their spread doesn't show this error, and how it's shared among the steps is unknown.", "A random 162 steps were searched again on PET-MAD alone, about three times as hard and from another seed. In rev-vdW-DF2 its top was over 0.1 eV lower (about 14% of a typical barrier) in 24, and that much higher in 11. Only 10 of the lower ones were converged saddles that lead to the products, and those were at most 0.5 eV lower.", "As a test of the program alone, VASP made r²SCAN+rVV10 single points on the same structures for 1099 steps of smaller fragments without spin. Its barriers differed from our DFT code's by a mean 0.004 eV (0.6% of their mean size), and by at most 0.03."], "outcome": "The top is a saddle that was converged on DFT's forces, with a negative curvature along its mode. DFT relaxations from its two sides gave the structures before and after it. Those could stop at 0.05 eV/Å, so either may be a shelf and no true minimum.", "top_above_the_reactants_eV": {"rev-vdW-DF2": 0.16, "optB88-vdW": 0.16, "RPBE": 0.03}, "reaction_energy_eV": {"rev-vdW-DF2": -0.15, "optB88-vdW": -0.08, "RPBE": -0.06, "signs": "agree"}, "rates": {"about": "By transition-state theory, at kT/h over the highest in free energy of the top and the two sides, with no tunnelling, diffusion or count of equivalent paths. Where two fragments meet, a constant is per site, and is to be multiplied by both coverages. The adsorbate's atoms vibrate harmonically on a rigid slab, with imaginary modes and those under 50 cm⁻¹ raised to that, which understates the entropy of what is loosely bound.", "°C": [200, 300, 400], "forward": {"rev-vdW-DF2_zero_point_change_to_the_top_eV": -0.04, "rev-vdW-DF2_prefactor_over_the_top_at_300_°C_per_s": "3.2e+13", "log10_rate_constant_per_s": {"rev-vdW-DF2": [12.2, 12.5, 12.7], "r²SCAN+rVV10": [11.0, 11.5, 11.8], "optB88-vdW": [12.2, 12.5, 12.7], "RPBE": [13.0, 13.1, 13.1], "range": [2.0, 1.6, 1.3], "range_without_RPBE": [1.2, 1.0, 0.9]}}, "backward": {"rev-vdW-DF2_zero_point_change_to_the_top_eV": -0.02, "rev-vdW-DF2_prefactor_over_the_top_at_300_°C_per_s": "1.9e+13", "log10_rate_constant_per_s": {"rev-vdW-DF2": [10.1, 10.7, 11.2], "r²SCAN+rVV10": [9.8, 10.5, 10.9], "optB88-vdW": [11.0, 11.4, 11.7], "RPBE": [11.9, 12.1, 12.3], "range": [2.1, 1.6, 1.4], "range_without_RPBE": [1.2, 0.9, 0.8]}}}, "in_rev-vdW-DF2": {"apart": {"CoH(PF3)*": "Co to 2 Al and 1 Co; P to 1 Co; H to 1 Co", "Co(PF3)*": "Co to 2 Al and 2 Co; P to 1 Co", "H*": "H to 2 Co"}, "along_the_path": {"before": {"eV_against_the_top_on_the_structures_mesh": -0.11, "parting_Co1–H6_Å": 1.78, "bonded": "Co to 2 Al and 2 Co; H to 1 Co"}, "top": {"eV_against_the_top_on_the_structures_mesh": 0.0, "parting_Co1–H6_Å": 2.36, "bonded": "Co to 2 Al and 2 Co; H to 1 Co"}, "after": {"eV_against_the_top_on_the_structures_mesh": -0.15, "parting_Co1–H6_Å": 3.03, "bonded": "Co to 2 Al and 2 Co; H to 2 Co"}}, "at_the_top": {"bonds_to_the_slab_Å": {"Co1–Co(s)": [2.22, 2.31], "Co1–Al(s)": [2.51, 2.52], "H6–Co(s)": [1.55]}, "own_bonds_Å": {"Co1–P3": 2.07, "F2–P3": 1.59, "P3–F4": 1.59, "P3–F5": 1.59}, "bader_charge_e": -0.81, "bader_charges_e": {"Co1": -0.4, "F2": -0.79, "P3": 2.29, "F4": -0.81, "F5": -0.81, "H6": -0.3}, "work_function_eV": {"clean": 5.0, "with_it": 5.29}, "d_band_centre_of_the_bonded_atoms_when_clean_eV": -0.72, "moment_of_the_cell_μB": 1.73, "largest_move_of_a_slab_atom_Å": 0.18, "wavenumbers_cm-1": "486i 22 29 31 97 110 132 206 210 272 303 339 341 486 795 801 813 1662", "structure_Å": "Co1 0.00 0.00 1.50; F2 0.32 0.51 4.63; P3 0.70 1.01 3.17; F4 2.26 1.15 3.40; F5 0.32 2.54 3.38; H6 -1.57 -1.73 1.17; Al(s) -1.65 1.15 0.00; Al(s) 1.66 -1.19 0.02; Co(s) 0.88 1.22 -0.12; Co(s) -0.90 -1.32 -0.17"}}, "doubts": ["Some of these results are doubtful; see the notes after them."], "notes_on_the_results": {"doubts": ["CoH(PF3)* has a ligand that touches its Co only by another atom than the usual P, which is 3.35 Å away.", "CoH(PF3)* has a moment, but r²SCAN+rVV10 would make the whole slab a magnet. So that method ran without spin, and its energy includes rev-vdW-DF2's change with spin, of -0.28 eV.", "CoH(PF3)* had the program's warning on its electronic state: unconfirmed state.", "Co(PF3)* has a moment, but r²SCAN+rVV10 would make the whole slab a magnet. So that method ran without spin, and its energy includes rev-vdW-DF2's change with spin, of -0.38 eV.", "The top has a moment, but r²SCAN+rVV10 would make the whole slab a magnet. So that method ran without spin, and its energy includes rev-vdW-DF2's change with spin, of -0.14 eV.", "The top had the program's warning on its electronic state: unconfirmed state."]}, "run_times": ["a search for a fragment's poses with the learned potential PET-MAD (70 atoms): 447 s on 16 vCPUs (AMD EPYC).", "a search for a step's saddles with the learned potential PET-MAD (70 atoms): 414 s on 16 vCPUs (AMD EPYC).", "rev-vdW-DF2 search for a saddle and its ends in our DFT code, with the learned potential PET-MAD choosing the steps, 2 runs (70 atoms): 690 to 5,668 s each on 16 vCPUs (AMD EPYC, Intel Xeon).", "rev-vdW-DF2 relaxation of a slab in our DFT code (64 atoms): 17 s on 16 vCPUs (AMD EPYC).", "rev-vdW-DF2 single point on a slab in our DFT code, with a search for lower electronic states, 4 runs (64 to 70 atoms): 11 to 283 s each on 16 vCPUs (AMD EPYC, Intel Xeon).", "r²SCAN+rVV10 single point on a slab in our DFT code, with a search for lower electronic states, 2 runs (64 to 70 atoms): 66 to 281 s each on 16 vCPUs (AMD EPYC, Intel Xeon).", "optB88-vdW single point on a slab in our DFT code, with a search for lower electronic states, 2 runs (64 to 70 atoms): 23 to 722 s each on 16 vCPUs (AMD EPYC).", "RPBE single point on a slab in our DFT code, with a search for lower electronic states, 2 runs (64 to 70 atoms): 18 to 403 s each on 16 vCPUs (AMD EPYC).", "searches for saddles and their ends with a learned potential, and not DFT (70 atoms): 26 s on one shared H100.", "rev-vdW-DF2 force constants of an adsorbate by finite differences in our DFT code (70 atoms): 513 s on 16 vCPUs (AMD EPYC)."]}